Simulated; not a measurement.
{"formula": "NaGaP2Se6", "space_group": "P-31c", "property": "refractive index and optical absorption", "method": {"name": "r²SCAN+rVV10 by independent particles, moved to HSE06's gap, without excitons, local fields, phonons or spin–orbit coupling", "program": "dft", "known_error": "In our tests on 54 crystals with direct gaps over 1.2 eV, it missed the refractive index measured below the gap by 3% on average, while Abbe numbers were about a quarter too high, and absorption near the edge was often only half the measured."}, "notes": ["Local fields would lower the index and the absorption most for light polarised perpendicular to its layers. In our tests on four layered semiconductors, that index less the one within the layers was 0.2 to 0.6 too high, so a large birefringence may be half the real one, and a small one many times too small or of the wrong sign.", "The onsets share the error of HSE06's gap. In our tests on 150 semiconductors to which it gave 1 to 4 eV, HSE06 missed the measured gap by 0.3 eV on average, and was up to about 1 eV too narrow in ionic ones.", "The remaining notes are on the crystal's structure and ground state.", "The gap in r²SCAN+rVV10 is typically 20 to 30% too narrow, by our tests."], "caution": "Some of these results are doubtful; see the notes after them.", "values": {"refractive_index_at_long_wavelengths": 2.7, "electronic_permittivity": 7.29, "refractive_index_at_589_nm": 3.0, "refractive_index_at_589_nm_by_polarisation": {"across c": 3.19, "along c": 2.6}, "birefringence_at_long_wavelengths": 0.407, "birefringence_at_589_nm": 0.593, "abbe_number": null, "onset_of_direct_absorption_at_1_per_μm_eV": 2.35, "onset_above_band_gap_eV": 0.37, "onset_of_direct_absorption_at_10_per_μm_eV": 2.83, "direct_absorption_at_589_nm_per_μm": 0.11, "efficiency_of_an_ideal_solar_cell_0.5_μm_thick_by_direct_absorption_percent": 14.2}, "structure": {"cell": {"a": 6.445, "c": 13.538}, "sites": [["Na", "2c", "1/3", "2/3", 0.25], ["Ga", "2a", 0, 0, 0.25], ["P", "4f", "1/3", "2/3", 0.6674], ["Se", "12i", 0.0279, 0.3199, 0.6221]], "relaxed_in": "r²SCAN+rVV10", "starting_structure": "a guess, made by putting other elements into another crystal's structure, and relaxing or resizing it with learned potentials"}, "ground_state": {"method": "r²SCAN+rVV10", "program": "dft", "energy_above_hull_meV_per_atom": 0, "magnetic_order": "none"}, "notes_on_the_results": {"notes": ["Every transition is moved up by 0.49 eV, which makes the least direct gap 2.02 eV, as in HSE06. The band gap in HSE06 is 1.98 eV, and without phonons nothing is absorbed between the two.", "The transition across r²SCAN+rVV10's least direct gap, at Γ, is forbidden or nearly so: its Kane energy 2|p|²/m is under 0.01 eV. The first transition at that point whose mean Kane energy is 1 eV or more lies 0.33 eV higher.", "Direct absorption that is under 1 per μm, but can still matter in a thick piece, begins at the least direct gap of 2.02 eV.", "Some polarisation reaches 1 per μm at 2.33 eV, and at 2.71 eV all of them do, a spread of 0.38 eV. By axis, it is first reached at 2.33 eV across c and 2.71 eV along c.", "Up to 9 eV, the mean ε₂, smoothed by 0.1 eV, has peaks of 14 at 4.7 eV, 7.8 at 7.2 eV and 7.7 at 8.0 eV.", "Light of 589 nm lies above the direct gap, so the index there is the real part of a complex one, which we haven't tested and which can change fast with the wavelength. The mean index rises by 0.3177 from 656 to 486 nm, for an Abbe number of 6.3, which doesn't count, since the crystal absorbs at or near those wavelengths.", "Sunlight (AM1.5G) offers 15.1 mA/cm² above the band gap of 1.98 eV, of which a film 500 nm thick on a mirror, with no reflection at its front, absorbs 9.2. With only the radiative loss of a perfect absorber with that gap, a film's efficiency would be 14.2%."]}, "run_times": {"this_property": ["HSE06 single point with band energies (20 atoms, 48 k-points, bands at 4 k-points): 2.0 min on 16 vCPUs (Intel Xeon).", "r²SCAN+rVV10 single point with independent-particle optics (20 atoms, 48 k-points, 218 bands, k·p interpolation between the k-points): 4.3 min on 4 vCPUs (Intel Xeon).", "r²SCAN+rVV10 single point with independent-particle optics (20 atoms, 48 k-points, 1 k-point for the optics, 35 empty bands): 95 s on 4 vCPUs (Intel Xeon).", "Together these used 56 vCPU-minutes."]}}